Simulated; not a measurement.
{"formula": "Li2CeS3", "space_group": "C2/c", "property": "band gap under pressure", "method": {"name": "r²SCAN, from cells of slightly less and more volume with the shape and atoms relaxed, at 0 K", "program": "dft", "known_error": "In our tests of r²SCAN on nine mostly stiff crystals without moments, the gap's dE/d ln V was on average 1.0 eV from the measured one and its dE/dP 7 meV per GPa, though a soft crystal's error per GPa can be many times that."}, "notes": ["The remaining notes are on the crystal's structure and ground state.", "r²SCAN leaves the 4f electron of trivalent Ce at the Fermi level, which can make an insulator a metal. A partly filled 4f shell has several states in r²SCAN, and a calculation can end in one that is up to 0.1 eV per atom above the lowest.", "The gap in r²SCAN is typically 20 to 30% too narrow, by our tests."], "caution": "Some of these results are doubtful; see the notes after them.", "values": {"gap_slope_with_pressure_meV_per_GPa": 19.8, "gap_slope_with_log_volume_eV": -0.89, "least_direct_gap_slope_with_log_volume_eV": -0.93, "hydrostatic_bulk_modulus_GPa": 45.0}, "structure": {"cell": {"a": 6.559, "b": 11.591, "c": 6.784, "beta": 109.57}, "sites": [["Li", "4e", 0, 0.2437, 0.25], ["Li", "4e", 0, 0.5819, 0.25], ["Ce", "4e", 0, 0.9122, 0.25], ["S", "4c", 0.25, 0.25, 0], ["S", "8f", 0.2459, 0.08, 0.5012]], "relaxed_in": "r²SCAN", "starting_structure": "a calculated one from the Alexandria database"}, "ground_state": {"method": "r²SCAN", "program": "dft", "energy_above_hull_meV_per_atom": 14, "band_gap_eV": 1.24, "magnetic_order": "none"}, "notes_on_the_results": {"notes": ["With 2% less and more volume (steps of 0.02 in ln V), and the shape and atoms relaxed, the pressure changes by +0.95 and −0.85 GPa, which is a bulk modulus of 45.0 GPa. Each 1% of volume changes a by 0.48%, b by 0.29% and c by 0.29%, and the angles too.", "The r²SCAN gap changes by +19 meV when squeezed and by −17 meV when stretched, so dE/d ln V is −0.89 eV and dE/dP is 19.8 meV per GPa.", "The least direct gap changes by +20 meV when squeezed and by −17 meV when stretched, so its dE/d ln V is −0.93 eV and its dE/dP is 20.7 meV per GPa.", "A slope of under 1 eV in the volume is within the method's error, so even its sign is unsure.", "The remaining notes are on the crystal's structure and ground state.", "Its Ce comes out tetravalent, with no moment, which is doubtful in a compound without N, O, F or Cl: in our tests Ce was trivalent in all 30 such compounds that had a gap and a measured structure, though most of their formulas ask for that. So the real crystal, if it exists, may have moments on Ce, and then a narrower gap or none, whatever the method's usual error."]}, "run_times": {"this_property": ["r²SCAN relaxation in a fixed cell, 9 runs (12 atoms, 180 k-points): from 9 s (2 steps) to 46 s (4 steps) on 16 vCPUs (Intel Xeon), summing to 3.0 min.", "r²SCAN single point with band energies, 3 runs (12 atoms, 36 k-points, bands at 60 k-points): 12 to 25 s each on 4 vCPUs (Intel Xeon), summing to 51 s.", "Together these used 51 vCPU-minutes."]}}